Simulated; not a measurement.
{"formula": "CeCo2Si2", "space_group": "I4/mmm", "property": "electric field gradients and quadrupole couplings", "method": {"name": "r²SCAN", "program": "dft", "known_error": "In our tests on 74 crystals, none a known magnet or with a U, 83 quadrupole couplings lay typically 10% from the measured ones, but small ones can be far off, and in four salts with nearly degenerate d orbitals Fe's Mössbauer splittings were mostly 1.6 to 3 times too large."}, "notes": ["The gradients are for atoms at rest. Vzz is the tensor's principal value of largest size. A coupling is the size of eQVzz/h, for the isotope's tabulated quadrupole moment Q (Stone, IAEA, INDC(NDS)-0833, 2021).", "Spin–orbit coupling is left out, which can move the gradients at and beside Ce. In our tests it moved some heavy elements' by next to nothing, and Bi's in Bi₂Se₃ by over half.", "The gradients are those of the magnetic state, whose order, uneven filling of the orbitals or slight distortion can give a site a gradient or an asymmetry that the structure's symmetry forbids. Where it makes a site's atoms differ, the largest is given. An NQR line leaves out the hyperfine field of that order, which would split it.", "The remaining notes are on the crystal's structure and ground state.", "r²SCAN leaves the 4f electron of trivalent Ce at the Fermi level, which can make an insulator a metal. A partly filled 4f shell has several states in r²SCAN, and a calculation can end in one that is up to 0.1 eV per atom above the lowest.", "r²SCAN can give a metal moments that are too large, or that the real one lacks, and can choose the wrong order."], "caution": "Some of these results are doubtful; see the notes after them.", "structure": {"cell": {"a": 4.011, "c": 9.487}, "sites": [["Ce", "2a", 0, 0, 0], ["Co", "4d", 0, 0.5, 0.25], ["Si", "4e", 0, 0, 0.3648]], "relaxed_in": "r²SCAN", "starting_structure": "a measured one from the Crystallography Open Database"}, "values": {"sites": {"Ce": {"Vzz_1e21_V_per_m2": null}, "Co": {"Vzz_1e21_V_per_m2": -2.23, "asymmetry": 0.0, "Vzz_axis": "along c", "isotope": "59Co", "quadrupole_coupling_size_MHz": 22.6, "highest_NQR_line_MHz": 4.85}, "Si": {"Vzz_1e21_V_per_m2": 2.92, "asymmetry": 0.0}}}, "ground_state": {"method": "r²SCAN", "program": "dft", "energy_above_hull_meV_per_atom": 0, "magnetic_order": "ferrimagnetic"}, "notes_on_the_results": {"notes": ["In 10²¹ V/m², Vzz comes out as −4.75 (asymmetry 0.00) at Ce. That isn't given as a value, since the f shell may be partly filled, and this calculation can't be relied on for which of its orbitals are filled.", "By Löwdin's projections, Co's d orbitals hold 7.95 electrons, and dxy + dx²−y² − (dxz + dyz)/2 − dz² is −0.10, with z along the axis of Vzz. These counts move charge from anions to cations, so they compare only between sites with like neighbours, and to about 0.03 electron. A positive imbalance makes Vzz more positive, but uneven p orbitals, which aren't counted, often outweigh it.", "At Si, a coarser mesh of k-points may change the gradient by up to a quarter, or by 0.04 × 10²¹ V/m² where it is small.", "The remaining notes are on the crystal's structure and ground state.", "Learned potentials relaxed some other structures of this formula and put them higher, and DFT didn't calculate them, so one may still be lower."]}, "run_times": {"this_property": ["r²SCAN single point with electric field gradients, 2 runs (5 atoms, spin-polarised): 39 s (3,087 k-points) and 45 s (4,800 k-points) on 16 vCPUs (AMD EPYC).", "r²SCAN single point (5 atoms, 1,152 k-points, spin-polarised): 59 s on 4 vCPUs (AMD EPYC).", "Together these used 26 vCPU-minutes."]}}